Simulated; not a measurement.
{"formula": "YScIr", "space_group": "P-62m", "property": "orbital make-up of the electronic states", "method": {"name": "r²SCAN, with Löwdin's projections of the states", "program": "our DFT code", "known_error": "In our tests on 61 crystals, our DFT code and VASP agreed within 0.05 eV on a centre and 1 point on a share nine times in ten, but another choice of orbitals often changes a share by 10 to 60% of itself, and typically moves a centre by 0.1 eV, or by 0.3 for an early metal's d and 0.7 for a metal's p."}, "notes": ["Our DFT code projects the states on free atoms' orbitals, made orthogonal by Löwdin's method, and our own script averages over energy, so counts and shares are approximate.", "A shell's centre is the mean energy of the middle 80% of its filled states, over all its element's atoms, and its marks are the means around their 10% and 90% points. Its count includes its share of the bonds, so a formally empty shell has one too.", "Energies are from the Fermi level, and states are counted down to −12 eV, or −17 for Y 4d and Sc 3d. A shell may have gaps between its marks, so its centre is a mean and needn't be a level. Weight in a distant band can pull a mark far out, and the centre too.", "Densities of states are of both spins, and are converged to about 5%, except beside narrow peaks and in dips. Those at the Fermi level are averaged over about 0.1 eV, so beside a steep edge they take in its tail.", "The rest of the states lies in shells that aren't named, such as most elements' outer s, or in no orbital, as between the atoms. Most metals' empty p shells aren't projected on, so their neighbours' counts and shares take in part of that weight.", "The d shells of Y and Sc are wide enough to take in part of the neighbours' states, so their weight in the filled states and at the Fermi level can be too high.", "These states are calculated without spin–orbit coupling, which would split Ir 5d."], "caution": "The crystal's structure or ground state is in some doubt; see the notes after the results.", "values": {"filled_shells": {"Y 4d": {"electrons_per_atom": 2.0, "centre_eV": -2.28, "lower_mark_eV": -4.0, "upper_mark_eV": -0.1}, "Sc 3d": {"electrons_per_atom": 1.8, "centre_eV": -2.06, "lower_mark_eV": -3.7, "upper_mark_eV": -0.1}, "Ir 5d": {"electrons_per_atom": 8.2, "centre_eV": -2.76, "lower_mark_eV": -3.4, "upper_mark_eV": -2.0}}, "states_at_the_fermi_level_per_eV_per_atom": 1.3, "mean_states_per_eV_per_atom_in_ranges_from_the_fermi_level": {"−1.5 to 0 eV": 0.54, "−0.3 to 0 eV": 1.07, "0 to 0.3 eV": 1.14, "0 to 1.5 eV": 1.02}, "shares_at_the_fermi_level_percent": {"Y 4d": 39, "Sc 3d": 30, "Ir 5d": 8, "the rest": 22}, "states_at_the_fermi_level_per_eV_per_atom_of_its_element": {"Y 4d": 1.53, "Sc 3d": 1.19, "Ir 5d": 0.33}}, "structure": {"cell": {"a": 7.12, "c": 4.46}, "sites": [["Y", "3f", 0.4142, 0, 0], ["Sc", "3g", 0.7468, 0, 0.5], ["Ir", "1a", 0, 0, 0], ["Ir", "2d", "1/3", "2/3", 0.5]], "relaxed_in": "r²SCAN", "starting_structure": "a calculated one from the Alexandria database"}, "ground_state": {"method": "r²SCAN", "program": "our DFT code", "energy_above_hull_meV_per_atom": 37, "magnetic_order": "none"}, "notes_on_the_results": {"notes": ["Within 1.5 eV of the Fermi level the density of states, per eV and atom and averaged over about 0.1 eV, is highest (1.48) at the upper end of that range. Within 1.5 eV of the Fermi level it is lowest (0.22) at −0.45 eV.", "The remaining notes are on the crystal's structure and ground state.", "The crystal lies 37 meV per atom above another structure of this formula, one built by analogy with a form of CeIrAl, in space group Pnma."]}, "run_times": {"this_property": ["Our DFT code, r²SCAN single point with density of states (9 atoms, 288 k-points, 1,815-point k-mesh for the density of states): 25 s on 16 vCPUs (AMD EPYC)."]}}